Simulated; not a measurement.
{"formula": "Cs2PdSb2", "space_group": "Cmcm", "property": "lattice thermal conductivity", "of": {"temperature_K": 300}, "method": {"name": "the phonons' Boltzmann equation with three-phonon, four-phonon and isotope scattering, and wave-like tunnelling between branches, on forces from r²SCAN+rVV10", "program": "The DFT code, phono3py 4.13 and FourPhonon 1.3, with our own scripts for the force constants", "known_error": "In our test of r²SCAN near 300 K on 7 crystals with such strongly damped phonons, it was typically a factor of 1.4 from the measured value, and mostly too low."}, "notes": ["The crystal is taken as perfectly ordered, and any mixing of its elements on one kind of site, as in a solid solution, would usually lower the conductivity, and greatly if their masses differ widely.", "The conductivity is a mean over directions, for the perfect lattice as it is at 0 K, whether or not that survives to this temperature.", "The force constants were fitted to the forces in 128 randomly displaced supercells, with Born charges found by perturbation theory with r²SCAN.", "The strongest bonds set the cubic forces' share, which says little of a loosely held atom.", "The carriers' medians are weighted by the heat that each mode carries, and that of the free path needn't be the product of the other two. These medians follow whichever modes still carry the heat, so more scattering can raise them.", "Branches are counted from the lowest at each wavevector.", "The phonons' mesh has 990 wavevectors, and a listed mode's share of the heat is that of all its equivalent wavevectors together. The modes nearest Γ also stand for the longer waves that the mesh misses, so their shares, and those of the lowest frequencies, depend on the mesh. The four-phonon rates are sampled at random, so the lifetime and share of a mode that is scattered mostly that way can be far off.", "Tunnelling between branches is in the conductivity, and is left out of the shares of the heat and of the medians.", "An element's sites are numbered in the order in which the structure lists them.", "Wavevectors q are in the reciprocal axes of the conventional cell. After ≡ comes the shortest equivalent one.", "The values leave out spin–orbit coupling.", "The remaining notes are on the crystal's structure and ground state.", "Without spin–orbit coupling, a narrow gap in r²SCAN+rVV10 of a compound of Sb, Te, Hg or Tl can be too wide as well as too narrow."], "caution": "Some of these results are doubtful; see the notes after them.", "structure": {"cell": {"a": 7.532, "b": 15.06, "c": 6.772}, "sites": [["Cs", "4c", 0, 0.1988, 0.25], ["Cs", "4c", 0, 0.6036, 0.25], ["Pd", "4a", 0, 0, 0], ["Sb", "8g", 0.1851, 0.8992, 0.25]], "relaxed_in": "r²SCAN+rVV10", "starting_structure": "a calculated one from the Materials Project"}, "values": {"conductivity_W_per_m_K": 0.38, "conductivity_by_axis_W_per_m_K": {"a": 0.31, "b": 0.28, "c": 0.54}, "isotopically_pure_conductivity_W_per_m_K": 0.38, "conductivity_in_100_nm_grains_W_per_m_K": 0.33, "conductivity_by_axis_within_one_100_nm_grain_W_per_m_K": {"a": 0.29, "b": 0.22, "c": 0.48}, "frequency_below_which_heat_is_carried_in_100_nm_grains_cm-1": {"50%": 27, "90%": 174}, "percent_of_heat_by_the_lowest_three_branches_in_100_nm_grains": 52, "lattice_thermal_diffusivity_mm2_per_s": 0.36, "isochoric_heat_capacity_MJ_per_m3_K": 1.06, "heat_carriers": {"median_free_path_nm": 4.6, "median_speed_km_per_s": 1.2, "median_lifetime_ps": 4.1, "percent_of_heat_capacity_that_carries_half_the_heat": 1.5}, "frequency_below_which_heat_is_carried_cm-1": {"50%": 23, "90%": 168}, "percent_of_heat_by_frequency_cm-1": {"0 to 20": 47, "20 to 40": 21, "40 to 60": 10, "60 to 80": 5, "80 to 100": 1, "100 to 120": 3, "120 to 140": 1, "140 to 160": 1, "160 to 180": 5, "180 to 200": 5, "over 200": 2}, "percent_of_heat_by_branch": {"1": 16, "2": 20, "3": 23, "4": 4, "5": 2, "6": 1, "7 to 30": 34}, "modes_that_carry_the_most_heat": [{"branch": 1, "at": "q = (0, 1/5, 0)", "equivalent_wavevectors": 2, "frequency_cm-1": 6, "speed_km_per_s": 1.3, "lifetime_ps": 140, "percent_of_heat": 2.9}, {"branch": 2, "at": "q = (0, 0, 1/11)", "equivalent_wavevectors": 2, "frequency_cm-1": 6, "speed_km_per_s": 1.4, "lifetime_ps": 120, "percent_of_heat": 2.9}, {"branch": 3, "at": "q = (0, 1/5, 1/11)", "equivalent_wavevectors": 4, "frequency_cm-1": 16, "speed_km_per_s": 2.4, "lifetime_ps": 20, "percent_of_heat": 2.7}, {"branch": 3, "at": "q = (0, 0, 1/11)", "equivalent_wavevectors": 2, "frequency_cm-1": 12, "speed_km_per_s": 2.6, "lifetime_ps": 30, "percent_of_heat": 2.7}, {"branch": 3, "at": "q = (0, 1/5, 0)", "equivalent_wavevectors": 2, "frequency_cm-1": 10, "speed_km_per_s": 2.2, "lifetime_ps": 37, "percent_of_heat": 2.2}, {"branch": 3, "at": "q = (1/9, 0, 0)", "equivalent_wavevectors": 2, "frequency_cm-1": 11, "speed_km_per_s": 2.1, "lifetime_ps": 32, "percent_of_heat": 2.0}, {"branch": 3, "at": "q = (1/9, 1/5, 1/11)", "equivalent_wavevectors": 8, "frequency_cm-1": 19, "speed_km_per_s": 2.1, "lifetime_ps": 9.3, "percent_of_heat": 1.8}, {"branch": 2, "at": "q = (1/9, 1/5, 1/11)", "equivalent_wavevectors": 8, "frequency_cm-1": 12, "speed_km_per_s": 1.4, "lifetime_ps": 18, "percent_of_heat": 1.5}], "heat_capacity_weighted_anharmonic_linewidth_percent_of_frequency": 6.0, "that_linewidth_without_four_phonon_scattering_percent": 3.4, "cubic_forces_at_classical_thermal_displacements_percent_of_harmonic": 25, "four_phonon_percent_of_heat_carrying_phonons_scattering": 25, "tunnelling_percent_of_conductivity": 21}, "ground_state": {"method": "r²SCAN+rVV10", "program": "dft", "energy_above_hull_meV_per_atom": 0, "magnetic_order": "none"}, "notes_on_the_results": {"notes": ["The conductivity would be 38% higher without four-phonon scattering, and unchanged in the relaxation-time approximation.", "Our own correction for the longest sound waves, which phono3py's mesh samples poorly, gives 9% of the conductivity.", "The grains' walls are taken to scatter every phonon. The conductivity in grains includes 0.08 W/(m K) of tunnelling, which was calculated again with the walls' scattering added to the modes' widths. The values by axis within one grain include tunnelling.", "Tunnelling isn't calculated again for the mean values without four-phonon scattering and with one isotope of each element, but is held at 0.08 W/(m K).", "By the fitted force constants, the lowest optical mode at Γ is 35 cm⁻¹, with 51% of its kinetic energy on Cs (43% on Cs2) and 49% on Sb; and the lowest mode of the waves that double the cell, at the zone-boundary point q = (1, 0, 0) ≡ (0, 1, 0), is 12 cm⁻¹, with 56% of its kinetic energy on Cs (30% on Cs2 and 26% on Cs1), 28% on Sb and 15% on Pd. Under 40 cm⁻¹ the fit can be off by tens of cm⁻¹, and can hide a weak instability. A mode can be low because its atoms are heavy, so these shares needn't show which atom is held most loosely.", "At 300 K its phonons are strongly damped. Heat then also shifts their frequencies, which is left out, and can change the value by a third or more.", "A separate calculation of its harmonic spectrum, by frozen waves, found no imaginary mode at its own wavevectors."]}, "run_times": {"this_property": ["Drawing of randomly displaced supercells: 1 s on 4 vCPUs (AMD EPYC).", "r²SCAN+rVV10 single point, 132 runs: from 8 s (30 atoms, 6 k-points) to 28 s (50 atoms, 9 k-points) on 16 vCPUs, summing to 34 min.", "r²SCAN DFPT permittivity and Born charges with their ground state (10 atoms, 72 k-points, 7×7×7 k-mesh for the density and further k-points of its own for the field's response): 90 s on 16 vCPUs (AMD EPYC).", "phono3py and FourPhonon, phonon Boltzmann transport with three-phonon scattering and randomly sampled four-phonon processes, after a fit of force constants to given forces (10 atoms, 990 three-phonon q-points): 4.2 min on 16 vCPUs (AMD EPYC).", "Together these used 11 vCPU-hours."]}}